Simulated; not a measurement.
{"formula": "Sc5Ge3", "space_group": "P6_3/mcm", "property": "relaxed structure and ground state", "method": {"name": "PBE", "program": "dft", "in_general": "The crystal is relaxed with density functional theory in a plane-wave PAW code, using PBE, a GGA functional, with spin. DFT starts from a learned potential's guess (PET-MAD or PET-OMat) where that lies near the starting structure, and from the starting structure too where the guess goes far. A few collinear magnetic orders are tried wherever a moment survives, and the relaxation keeps the starting symmetry unless such an order lowers it. All this is at 0 K, for perfectly ordered crystals, without zero-point energy, spin–orbit coupling, a Hubbard U or long-range dispersion forces."}, "values": {"volume_Å3_per_atom": 20.29, "density_g_per_cm3": 4.53, "formation_energy_eV_per_atom": -0.846, "band_gap_eV": 0.0, "magnetic_order": "none"}, "structure": {"cell": {"a": 7.967, "c": 5.905}, "sites": [["Sc", "4d", "1/3", "2/3", 0], ["Sc", "6g", 0.2406, 0, 0.25], ["Ge", "6g", 0.6062, 0, 0.25]], "relaxed_in": "PBE", "starting_structure": "a calculated one from the Materials Project", "before_relaxation": {"space_group": "P6_3/mcm", "cell": {"a": 7.943, "c": 5.912}, "sites": [["Sc", "4d", "1/3", "2/3", 0], ["Sc", "6g", 0.2408, 0, 0.25], ["Ge", "6g", 0.6067, 0, 0.25]]}}, "notes_on_the_results": {"notes": ["Relaxed Sc₅Ge₃: space group P6_3/mcm, 16 atoms in the primitive cell, 20.29 Å³ per atom, 4.53 g/cm³", "Neighbours: Sc1 has 6 Ge at 2.86 Å and 8 Sc (2 at 2.95 and 6 at 3.43 Å). Sc2 has 5 Ge (2 at 2.74, 1 at 2.91 and 2 at 3.19 Å) and 10 Sc (2 at 3.32, 4 at 3.43 and 4 at 3.52 Å). Ge has 9 Sc at 2.74 to 3.19 Å. The shortest Ge–Ge distance is 3.40 Å.", "Formation energy: −0.846 eV per atom, from hcp Sc (space group P6_3/mmc) and Ge (space group Fd-3m).", "Magnetism: no moments. No lower state came from starting with parallel or opposed spins.", "Band gap (PBE): none, so it is a metal. The density of states at the Fermi level, averaged over about 0.1 eV, is 0.61 per eV per atom."]}, "run_times": {"this_calculation": ["PBE single point, 11 runs (16 atoms): from 27 s (6×6×6 k-mesh, light settings) to 75 s (441 k-points) on 4 vCPUs (Intel Xeon), summing to 9.1 min.", "PBE single point, 2 runs (spin-polarised, light settings): 22 s (16 atoms, 150 k-points) and 33 s (32 atoms, 108 k-points) on 16 vCPUs (AMD EPYC).", "PBE relaxation (16 atoms, 175 k-points, 5 steps): 9 s on 16 vCPUs (Intel Xeon).", "PBE single point with band energies (16 atoms, 175 k-points, bands at 92 k-points): 12 s on 16 vCPUs (AMD EPYC).", "Together these used 57 vCPU-minutes."]}}